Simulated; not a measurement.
{"subject": "A step of wet etching: the Si–Si bond of SiH₂(SiH₃)–SiH₃, attacked in water by HO₂⁻, as an oxidant, with no further water molecules", "context": "The cluster is a free molecule that stands for one site of silicon, with no lattice to hold it. The etchant is met in the SC-1 clean. Clusters and etchants are crossed systematically, so this needn't be a workable etch, and one step's rate isn't a film's etch rate.", "cluster_smiles": "[SiH3][SiH2:1][SiH3:2]", "etchant_smiles": "[O-:3][OH:4]", "numbered_atoms": "1 is the centre, 2 leaves it, and 3 or an atom like it attacks, and parts from 4. Protons on N, O, S and halogens are free to move, so the names are of the starting forms.", "total_charge": -1, "method": {"search": "A learned potential (OrbMol-v2), with a correction for the solvent that we fitted to DFT, searched at random for the complexes, intermediates and saddles, with protons passing directly or by way of the other molecules. It kept only paths on which the named etchant breaks the named bond, though a water may bind the centre too, and which leave the cluster's other bonds whole. So an attack by another of the molecules, on another bond or on a capping group may be faster. Most of that search ran on a quicker network that we taught to copy the potential, which then refined the lowest. All structures are closed shells, so no path by way of radicals, or of the solid's own electrons and holes, was searched.", "structures_and_vibrations": "B3LYP-D4 in PySCF, in a C-PCM continuum of water with SMD's radii (but at least 2 Å for metals), then converged the lowest candidates, followed each saddle downhill to both its ends by relaxations in short steps, and gave the vibrations, by differences of its forces. Its basis is def2-SVP on H to F, and def2-TZVP on heavier atoms without the main groups' f functions, with diffuse functions on N, chalcogens and halogens. Every structure, vibration and energy here is from DFT or beyond. ", "energies": "Final energies are single points by PySCF, in the def2-TZVPD basis with density fitting, in SMD's continuum of water at 25 °C, with SMD18's radii for Br and I and at least 2 Å for each metal. Elements past Kr have def2's scalar-relativistic core potentials, and there is no other relativity, no spin–orbit coupling and no counterpoise correction. The second continuum is C-PCM, with 1.2 times the van der Waals radii (1.32 Å for H, and at least 2.4 Å for metals) and no surface tensions. The values in a vacuum are on the same structures. There most ions with two or more negative charges don't bind their last electrons, which only the basis holds in. CCSD(T) is a composite estimate of its basis limit in a vacuum, with ωB97M-V's solvation energy added: Hartree–Fock in quadruple zeta, MP2's correlation extrapolated from triple and quadruple zeta (both by PySCF), and Psi4's DLPNO-CCSD(T) less its local MP2 in triple zeta, with its normal cut-offs, but for a tight one on pairs and looser ones on triples. The bases are jun-cc-pV(n+d)Z for H, B to F and Al to Cl, cc-pwCVnZ for the d block, and aug-cc-pwCVnZ less its highest diffuse shell for the heavier p block, with core potentials from Cu on. The d block's outer cores and the heavier p block's d shells are correlated, and other cores are frozen. On 14 small reactions of ours, the local approximation was 0.014 eV (0.6% of their mean size) from canonical CCSD(T) on average, and at most 0.04 eV (3%), and bound every complex a little too weakly.", "charges_and_bond_orders": "Charges, Wiberg's bond orders (both in intrinsic atomic orbitals) and frontier levels are ωB97M-V's in SMD. Atoms are numbered by their lines in that point's own structure, and angles are in degrees.", "free_energies": "A free energy adds to each method's energy the zero-point and thermal terms of a rigid rotor and harmonic oscillator, with Grimme's free-rotor entropy for soft modes, at 1 mol/L. Each state is the lowest arrangement that was found for it, with no symmetry number or entropy of conformers, so values are for one bond. Changes of conformer and of hydrogen bonds, the moves of protons away from an intermediate's centre or within the reactants' and products' complexes, and a metal's uptake of water are all taken to be fast.", "barriers_and_rates": "The barrier is the largest rise in free energy along the path, from the separate reactants, their complex, or any intermediate that is reached before that rise's top. B3LYP-D4, with estimated thermal terms, judges which minima off the path are so reached. But where such a minimum seemed deep enough to raise the barrier, and its way in lay within about 30 kJ/mol of that top, ωB97M-V at 25 °C settles it for all methods. Every method's barrier is along the path that is lowest by ωB97M-V, which needn't be its own lowest. Rates are Eyring's, with no tunnelling or recrossing. The continuum is that of pure water at 25 °C at every temperature, which is a rough stand-in for a hot or concentrated bath, and its own entropy is counted in the energy. Bringing molecules together costs a gas's entropy here, so a barrier from the separate reactants probably grows too fast with temperature, by roughly 15 kJ/mol in 100 K, and these rates give no reliable activation energy."}, "known_errors": "These calculations missed their check against measurements, in every method. On 31 measured rates of molecules in water, ωB97M-V's barriers are 13 kJ/mol (17%) off on average, which is over a hundredfold in rate. It orders 49 of 53 clearly different pairs of molecules' rates rightly, but its differences are about as far off as the measured ones are large. Against 19 etch rates of Si, Ge and their compounds, each taken as one site's barrier, it's 27 kJ/mol (30%) off, and orders only 16 of 21 clear pairs rightly, so it doesn't predict selectivities. Its 22 activation energies are 30 kJ/mol (51%) too low on average. No molecule tested an oxidation, fluoride's attack on Si, or any bond of Si or Ge but Si–O, and nothing tested HfO₂, ZrO₂, a low-k film or any III–V compound but AlN. For Si–Si and Si–H bonds, ωB97M-V's barriers are 4 kJ/mol (5%) off on average against five etch rates of silicon, in baths with no oxidant. The continuum alone hydrates a small ion too weakly, so with few waters the separate reactants lie too high, by tens of kJ/mol where there are none, and the levels above them are too low. The barrier can still be much higher, with so little water to carry a proton or hydrate the group that leaves. In our oxidations by peroxides, ωB97M-V is on average 14 kJ/mol (about 12% of the barrier) above CCSD(T) at 100 highest saddles whose O–O is over 1.7 Å, by up to 49, but on average level with it at 292 shorter ones. So a barrier with a long O–O is probably too high, and its choice between two mechanisms with unlike O–O lengths is unreliable. The products' complex is the lowest oxidised form that was found, which may lie further steps beyond the last saddle. In our own tests, three new searches in place of the one, with an earlier and less thorough way of following them up, moved 102 barriers by 4 kJ/mol (6%) on average, 13 of them by over 10, and by at most 26. Converging and vibrating the structures again in a triple-zeta basis on every atom moved 21 smaller cases' barriers by 1.2 kJ/mol (1.4%) on average, and by at most 4. The forces leave out the grid's response. Adding it, on a finer grid, moved 34 structures' free energies by 0.3 kJ/mol on average (0.4% of a typical barrier), and by at most 3.", "separate_reactants": {"about": "The zero of every level is the cluster alone at 1 mol/L, and the etchant together with its waters at 1 mol/L, each in the continuum.", "cluster": {"centre": "Si2", "centre's_charge": 0.2, "centre's_neighbours": [{"atoms": "Si2–Si3", "group": "SiH₃, which leaves", "length_ang": 2.348, "bond_order": 1.01, "charge": 0.4}, {"atoms": "Si2–Si1", "group": "SiH₃", "length_ang": 2.347, "bond_order": 1.01, "charge": 0.4, "angle_from_the_leaving_atom": 111}, {"atoms": "Si2–H7", "group": "H", "length_ang": 1.489, "bond_order": 0.96, "charge": -0.11, "angle_from_the_leaving_atom": 110}, {"atoms": "Si2–H8", "group": "H", "length_ang": 1.489, "bond_order": 0.96, "charge": -0.11, "angle_from_the_leaving_atom": 110}], "highest_filled_eV": -9.796, "lowest_empty_eV": 1.121}, "etchant_with_its_waters": {"molecules": "HO₂⁻", "highest_filled_eV": -8.118}}, "mechanism": "oxidation in several steps", "lowest_path_found": [{"point": "the reactants' complex", "molecules": "Si₃H₈ + HO₂⁻", "free_energy_at_25_C_kJ_per_mol": {"ωB97M-V": 22.6, "PBE0-D3(BJ)": 23.4, "r²SCAN-D4": 21.4, "LC-ωPBE-D3(BJ)": 24.8, "CCSD(T)": 23.8, "ωB97M-V in C-PCM": 27.9}, "energy_without_thermal_terms_by_ωB97M-V_kJ_per_mol": -10.9, "centre": "Si2", "centre's_charge": 0.2, "centre's_neighbours": [{"atoms": "Si2–Si3", "group": "SiH₃, which leaves", "length_ang": 2.347, "bond_order": 1.01, "charge": 0.41}, {"atoms": "Si2–Si1", "group": "SiH₃", "length_ang": 2.347, "bond_order": 1.01, "charge": 0.4, "angle_from_the_leaving_atom": 111}, {"atoms": "Si2–H9", "group": "H", "length_ang": 1.487, "bond_order": 0.96, "charge": -0.11, "angle_from_the_leaving_atom": 110}, {"atoms": "Si2–H10", "group": "H", "length_ang": 1.49, "bond_order": 0.96, "charge": -0.12, "angle_from_the_leaving_atom": 109}]}, {"point": "held point 1", "what": "No lower saddle was found for this part, in which Si3–O4 forms. In its place this is the structure relaxed with Si2–O4 held apart, from which DFT falls to this part's other end when it's let go. But that descent doesn't close the held bond, and stops with those atoms still 2.87 Å apart.", "force_left_on_that_bond_eV_per_ang": 0.09, "free_energy_at_25_C_kJ_per_mol": {"ωB97M-V": 28.6, "PBE0-D3(BJ)": 31.1, "r²SCAN-D4": 25.7, "LC-ωPBE-D3(BJ)": 33.9, "CCSD(T)": 31.1, "ωB97M-V in C-PCM": 24.2}, "energy_without_thermal_terms_by_ωB97M-V_kJ_per_mol": -12.8, "centre": "Si2", "centre's_charge": 0.2, "centre's_neighbours": [{"atoms": "Si2–Si3", "group": "SiH₃, which leaves", "length_ang": 2.346, "bond_order": 1.0, "charge": 0.42}, {"atoms": "Si2–Si1", "group": "SiH₃", "length_ang": 2.345, "bond_order": 1.01, "charge": 0.4, "angle_from_the_leaving_atom": 111}, {"atoms": "Si2–O4", "group": "O(O)", "length_ang": 3.367, "bond_order": 0, "charge": -0.78, "hydrogen_bonds_accepted": 0, "angle_from_the_leaving_atom": 58}, {"atoms": "Si2–H9", "group": "H", "length_ang": 1.493, "bond_order": 0.94, "charge": -0.13, "angle_from_the_leaving_atom": 110}, {"atoms": "Si2–H10", "group": "H", "length_ang": 1.488, "bond_order": 0.96, "charge": -0.12, "angle_from_the_leaving_atom": 112}], "other_imaginary_modes_counted_as_real_per_cm": ["43i"]}, {"point": "intermediate 1", "what": "an intermediate with the bond whole", "molecules": "Si₃H₉O₂⁻", "free_energy_at_25_C_kJ_per_mol": {"ωB97M-V": -9.8, "PBE0-D3(BJ)": -10.5, "r²SCAN-D4": -19.9, "LC-ωPBE-D3(BJ)": -1.0, "CCSD(T)": -6.3, "ωB97M-V in C-PCM": -35.6}, "energy_without_thermal_terms_by_ωB97M-V_kJ_per_mol": -54.6, "centre": "Si2", "centre's_charge": 0.14, "centre's_neighbours": [{"atoms": "Si2–Si3", "group": "SiH₃(O), which leaves", "length_ang": 2.375, "bond_order": 0.9, "charge": 0.58}, {"atoms": "Si2–Si1", "group": "SiH₃", "length_ang": 2.347, "bond_order": 1.01, "charge": 0.38, "angle_from_the_leaving_atom": 107}, {"atoms": "Si2–H9", "group": "H", "length_ang": 1.495, "bond_order": 0.94, "charge": -0.14, "angle_from_the_leaving_atom": 121}, {"atoms": "Si2–H10", "group": "H", "length_ang": 1.495, "bond_order": 0.95, "charge": -0.14, "angle_from_the_leaving_atom": 109}]}, {"point": "saddle 1", "what": "Between the two ends of its descents, Si2–O4 forms and Si3–O4 breaks.", "unstable_mode_per_cm": "52i", "that_mode_mostly_changes": ["Si3–O4"], "free_energy_at_25_C_kJ_per_mol": {"ωB97M-V": 19.7, "PBE0-D3(BJ)": 23.0, "r²SCAN-D4": 15.4, "LC-ωPBE-D3(BJ)": 27.2, "CCSD(T)": 25.0, "ωB97M-V in C-PCM": 1.9}, "energy_without_thermal_terms_by_ωB97M-V_kJ_per_mol": -27.8, "centre": "Si2", "centre's_charge": 0.23, "centre's_neighbours": [{"atoms": "Si2–Si3", "group": "SiH₃, which leaves", "length_ang": 2.323, "bond_order": 1.0, "charge": 0.43}, {"atoms": "Si2–Si1", "group": "SiH₃", "length_ang": 2.338, "bond_order": 1.0, "charge": 0.4, "angle_from_the_leaving_atom": 112}, {"atoms": "Si2–O4", "group": "O(O)", "length_ang": 2.61, "bond_order": 0.08, "charge": -0.68, "hydrogen_bonds_accepted": 0, "angle_from_the_leaving_atom": 62}, {"atoms": "Si2–H9", "group": "H", "length_ang": 1.494, "bond_order": 0.94, "charge": -0.14, "angle_from_the_leaving_atom": 111}, {"atoms": "Si2–H10", "group": "H", "length_ang": 1.505, "bond_order": 0.9, "charge": -0.17, "angle_from_the_leaving_atom": 113}], "other_changing_bonds": [{"atoms": "Si3–O4", "length_ang": 2.542, "bond_order": 0.11}]}, {"point": "intermediate 2", "what": "an adduct", "molecules": "Si₃H₉O₂⁻", "free_energy_at_25_C_kJ_per_mol": {"ωB97M-V": -8.5, "PBE0-D3(BJ)": -8.0, "r²SCAN-D4": -17.3, "LC-ωPBE-D3(BJ)": 1.0, "CCSD(T)": -4.0, "ωB97M-V in C-PCM": -34.7}, "energy_without_thermal_terms_by_ωB97M-V_kJ_per_mol": -52.3, "centre": "Si2", "centre's_charge": 0.42, "centre's_neighbours": [{"atoms": "Si2–Si3", "group": "SiH₃, which leaves", "length_ang": 2.347, "bond_order": 0.96, "charge": 0.33}, {"atoms": "Si2–Si1", "group": "SiH₃", "length_ang": 2.363, "bond_order": 0.92, "charge": 0.33, "angle_from_the_leaving_atom": 118}, {"atoms": "Si2–O5", "group": "O(O)", "length_ang": 1.881, "bond_order": 0.38, "charge": -0.62, "hydrogen_bonds_accepted": 0, "angle_from_the_leaving_atom": 96}, {"atoms": "Si2–H9", "group": "H", "length_ang": 1.581, "bond_order": 0.73, "charge": -0.3, "angle_from_the_leaving_atom": 89}, {"atoms": "Si2–H10", "group": "H", "length_ang": 1.506, "bond_order": 0.89, "charge": -0.18, "angle_from_the_leaving_atom": 117}]}, {"point": "saddle 2", "what": "Between the two ends of its descents, Si3–O4 forms, Si2–Si3 breaks and O4–O5 breaks.", "unstable_mode_per_cm": "446i", "that_mode_mostly_changes": ["O4–O5", "Si3–O4"], "free_energy_at_25_C_kJ_per_mol": {"ωB97M-V": 20.7, "PBE0-D3(BJ)": 10.4, "r²SCAN-D4": -18.1, "LC-ωPBE-D3(BJ)": 44.4, "CCSD(T)": 14.9, "ωB97M-V in C-PCM": -7.6}, "energy_without_thermal_terms_by_ωB97M-V_kJ_per_mol": -16.3, "centre": "Si2", "centre's_charge": 0.55, "centre's_neighbours": [{"atoms": "Si2–Si3", "group": "SiH₃, which leaves", "length_ang": 2.484, "bond_order": 0.65, "charge": 0.29}, {"atoms": "Si2–Si1", "group": "SiH₃", "length_ang": 2.351, "bond_order": 0.96, "charge": 0.32, "angle_from_the_leaving_atom": 100}, {"atoms": "Si2–O4", "group": "O(O)", "length_ang": 1.766, "bond_order": 0.54, "charge": -0.6, "hydrogen_bonds_accepted": 0, "angle_from_the_leaving_atom": 69}, {"atoms": "Si2–H9", "group": "H", "length_ang": 1.532, "bond_order": 0.81, "charge": -0.23, "angle_from_the_leaving_atom": 89}, {"atoms": "Si2–H10", "group": "H", "length_ang": 1.516, "bond_order": 0.82, "charge": -0.22, "angle_from_the_leaving_atom": 153}], "other_changing_bonds": [{"atoms": "Si3–O4", "length_ang": 2.485, "bond_order": 0.19}, {"atoms": "O4–O5", "length_ang": 1.616, "bond_order": 0.81}]}, {"point": "the products' complex", "molecules": "Si₂H₅O⁻ + SiH₄O", "free_energy_at_25_C_kJ_per_mol": {"ωB97M-V": -510.0, "PBE0-D3(BJ)": -491.3, "r²SCAN-D4": -511.4, "LC-ωPBE-D3(BJ)": -498.1, "CCSD(T)": -516.0, "ωB97M-V in C-PCM": -532.5}, "energy_without_thermal_terms_by_ωB97M-V_kJ_per_mol": -555.2, "centre": "Si2", "centre's_charge": 0.89, "centre's_neighbours": [{"atoms": "Si2–Si3", "group": "SiH₃(O), which leaves", "length_ang": 4.357, "bond_order": 0, "charge": 1.02}, {"atoms": "Si2–Si1", "group": "SiH₃", "length_ang": 2.365, "bond_order": 0.93, "charge": 0.28}, {"atoms": "Si2–O4", "group": "O", "length_ang": 1.609, "bond_order": 0.94, "charge": -1.12, "hydrogen_bonds_accepted": 1}, {"atoms": "Si2–H9", "group": "H", "length_ang": 1.502, "bond_order": 0.86, "charge": -0.22}, {"atoms": "Si2–H10", "group": "H", "length_ang": 1.502, "bond_order": 0.87, "charge": -0.21}]}], "barrier": {"at_25_C_kJ_per_mol": {"ωB97M-V": 30.4, "PBE0-D3(BJ)": 33.6, "r²SCAN-D4": 35.3, "LC-ωPBE-D3(BJ)": 45.4, "CCSD(T)": 31.4, "ωB97M-V in C-PCM": 37.5}, "range_over_the_methods_kJ_per_mol": 15.0, "that_range_as_percent_of_ωB97M-V's_barrier": 49, "by_ωB97M-V_it_runs": "from intermediate 1 to saddle 2", "its_parts_by_ωB97M-V_kJ_per_mol": {"energy_in_a_vacuum": 23.5, "the_continuum": 14.9, "zero_point_energy": -6.7, "thermal_enthalpy": 0.7, "minus_T_times_entropy": -1.9}, "the_same_rise_by_the_structures'_B3LYP-D4_kJ_per_mol": 14.2}, "rates": [{"celsius": 25, "barrier_by_ωB97M-V_kJ_per_mol": 30.4, "log10_of_the_rate_per_second_with_1_mol_per_L_of_etchant": {"ωB97M-V": 7.5, "PBE0-D3(BJ)": 6.9, "r²SCAN-D4": 6.6, "LC-ωPBE-D3(BJ)": 4.8, "CCSD(T)": 7.3, "ωB97M-V in C-PCM": 6.2}}, {"celsius": 80, "barrier_by_ωB97M-V_kJ_per_mol": 35.7, "log10_of_the_rate_per_second_with_1_mol_per_L_of_etchant": {"ωB97M-V": 7.6, "PBE0-D3(BJ)": 7.2, "r²SCAN-D4": 7.6, "LC-ωPBE-D3(BJ)": 5.3, "CCSD(T)": 7.2, "ωB97M-V in C-PCM": 7.2}}], "another_path": {"mechanism": "oxidation in several steps", "points": ["the reactants' complex", "held point 1", "intermediate 1", {"point": "saddle 3", "what": "Between the two ends of its descents, Si2–O4 forms, Si2–Si3 breaks and O4–O5 breaks.", "unstable_mode_per_cm": "524i", "that_mode_mostly_changes": ["O4–O5", "Si2–O4"], "free_energy_at_25_C_kJ_per_mol": {"ωB97M-V": 22.5, "PBE0-D3(BJ)": 10.5, "r²SCAN-D4": -22.1, "LC-ωPBE-D3(BJ)": 49.4, "CCSD(T)": 12.6, "ωB97M-V in C-PCM": -4.3}, "energy_without_thermal_terms_by_ωB97M-V_kJ_per_mol": -17.5, "centre": "Si2", "centre's_charge": 0.16, "centre's_neighbours": [{"atoms": "Si2–Si3", "group": "SiH₃(O), which leaves", "length_ang": 2.474, "bond_order": 0.67, "charge": 0.7}, {"atoms": "Si2–Si1", "group": "SiH₃", "length_ang": 2.348, "bond_order": 1.0, "charge": 0.37, "angle_from_the_leaving_atom": 103}, {"atoms": "Si2–O4", "group": "O(O)(Si)", "length_ang": 2.491, "bond_order": 0.21, "charge": -0.63, "hydrogen_bonds_accepted": 0, "angle_from_the_leaving_atom": 42}, {"atoms": "Si2–H9", "group": "H", "length_ang": 1.493, "bond_order": 0.94, "charge": -0.14, "angle_from_the_leaving_atom": 128}, {"atoms": "Si2–H10", "group": "H", "length_ang": 1.498, "bond_order": 0.94, "charge": -0.15, "angle_from_the_leaving_atom": 105}], "other_changing_bonds": [{"atoms": "O4–O5", "length_ang": 1.665, "bond_order": 0.76}]}, "the products' complex"], "barrier_at_25_C_kJ_per_mol": {"ωB97M-V": 32.3, "PBE0-D3(BJ)": 31.1, "r²SCAN-D4": 25.7, "LC-ωPBE-D3(BJ)": 50.4, "CCSD(T)": 31.1, "ωB97M-V in C-PCM": 31.4}}, "net_reaction": {"about": "That bond's reaction with the neutral reagent, between separate molecules in the continuum with no explicit water, each at 1 mol/L but for water, which is pure. The path's own products may differ from these, as by taking up water. Against eight measured equilibria, ωB97M-V's net reactions are 28 kJ/mol (109%) too favourable for the four in which HF replaces a borate's OH, and 6 (47%) off on average for the rest.", "smiles": "OO + [SiH3][SiH2][SiH3] >> O + [SiH3]O[SiH2][SiH3]", "free_energy_at_25_C_kJ_per_mol": {"ωB97M-V": -490.0, "PBE0-D3(BJ)": -463.2, "r²SCAN-D4": -476.5, "LC-ωPBE-D3(BJ)": -479.0, "CCSD(T)": -498.5, "ωB97M-V in C-PCM": -492.0}, "energy_without_thermal_terms_by_ωB97M-V_kJ_per_mol": -505.6}, "starts_in_the_search": 12037, "series": ["Si–SiH₃, with H or SiH₃ on the centre, in which what changes is the number of SiH₃ groups on the centre", "Si(SiH₃)–SiH₃, with H or OH on the centre, in which what changes is the number of OH groups on the centre", "Si(SiH₃)–SiH₃, with H or F on the centre, in which what changes is the number of F groups on the centre", "MH₂ with two M′H₃ groups, one of which leaves, in which what changes is the elements M and M′", "SiH₂(SiH₃)–SiH₃ with each etchant"], "structures_ang": {"the separate cluster": ["Si 0.111 -1.782 0.814", "Si -0.860 0.305 0.353", "Si 0.521 1.559 -1.073", "H 0.327 -2.533 -0.451", "H 1.427 -1.596 1.481", "H -0.759 -2.597 1.703", "H -2.189 0.105 -0.289", "H -1.071 1.049 1.626", "H -0.070 2.893 -1.359", "H 0.709 0.839 -2.360", "H 1.854 1.757 -0.445"], "the reactants' complex": ["Si 1.213 1.572 -0.696", "Si -0.541 1.106 0.791", "Si -0.328 -1.062 1.662", "O -0.367 -2.034 -2.443", "O -1.523 -1.111 -2.325", "H 2.501 1.606 0.048", "H 1.307 0.525 -1.746", "H 1.020 2.891 -1.356", "H -1.852 1.253 0.104", "H -0.501 2.087 1.913", "H 0.893 -1.149 2.508", "H -1.504 -1.433 2.493", "H -0.198 -2.055 0.563", "H -0.119 -2.196 -1.518"], "held point 1": ["Si -1.164 0.383 1.768", "Si -0.883 -1.163 0.027", "Si 1.246 -0.958 -0.937", "O -0.016 1.491 -1.855", "O 0.741 2.530 -1.123", "H -2.426 0.133 2.517", "H -0.034 0.272 2.730", "H -1.199 1.776 1.254", "H -1.044 -2.532 0.600", "H -1.961 -0.987 -0.983", "H 2.048 -2.128 -0.452", "H 1.254 -1.056 -2.416", "H 2.006 0.226 -0.456", "H 1.430 2.011 -0.673"], "intermediate 1": ["Si 0.961 -1.671 -1.541", "Si 1.356 -0.101 0.158", "Si -0.747 0.374 1.157", "O -1.811 2.839 0.437", "O -0.602 2.020 0.270", "H 2.201 -2.299 -2.081", "H 0.088 -2.774 -1.049", "H 0.258 -1.031 -2.688", "H 2.179 0.988 -0.451", "H 2.234 -0.774 1.163", "H -0.704 -1.071 1.774", "H -0.891 1.042 2.492", "H -2.045 0.109 0.440", "H -2.475 2.349 -0.081"], "saddle 1": ["Si -0.574 -1.882 0.880", "Si 0.518 0.185 0.920", "Si 1.328 0.780 -1.174", "O -1.183 0.409 -1.047", "O -1.945 1.635 -0.772", "H 0.007 -2.857 1.851", "H -2.014 -1.741 1.229", "H -0.483 -2.520 -0.461", "H -0.404 1.236 1.446", "H 1.601 0.128 1.963", "H 1.130 -0.272 -2.205", "H 0.869 2.114 -1.645", "H 2.830 0.928 -1.125", "H -1.680 1.856 0.140"], "intermediate 2": ["Si -0.008 2.053 -0.934", "Si -0.595 0.054 0.182", "Si 0.410 -1.938 -0.545", "O 0.765 -0.446 2.555", "O 0.724 0.509 1.443", "H -1.147 3.020 -0.879", "H 1.201 2.821 -0.512", "H 0.180 1.737 -2.383", "H -1.717 -0.143 -0.916", "H -1.596 -0.054 1.302", "H 1.709 -2.320 0.088", "H -0.497 -3.114 -0.367", "H 0.673 -1.859 -2.014", "H -0.103 -0.319 2.980"], "saddle 2": ["Si 0.390 -0.405 2.019", "Si -0.288 -0.767 -0.202", "Si 1.218 0.829 -1.363", "O -1.199 0.608 -0.834", "O -2.778 0.695 -0.501", "H 0.119 -1.559 2.930", "H -0.298 0.773 2.627", "H 1.853 -0.125 2.117", "H 0.656 -1.903 -0.607", "H -1.523 -1.643 -0.113", "H 2.609 0.316 -1.116", "H 1.091 0.853 -2.855", "H 1.268 2.265 -0.945", "H -3.117 0.062 -1.157"], "the products' complex": ["Si 0.829 -0.144 -1.763", "Si 1.966 -0.514 0.277", "Si -2.158 0.692 1.000", "O 0.974 -0.953 1.466", "O -1.459 -0.785 1.020", "H 1.773 0.219 -2.861", "H 0.081 -1.351 -2.217", "H -0.164 0.965 -1.668", "H 2.730 0.747 0.564", "H 3.027 -1.535 -0.017", "H -3.096 0.861 2.146", "H -1.141 1.776 1.077", "H -2.948 0.879 -0.248", "H -0.413 -0.857 1.224"], "saddle 3": ["Si 2.367 0.477 -0.653", "Si 0.067 0.563 -1.120", "Si -0.899 -1.045 0.493", "O -1.486 0.581 0.828", "O -2.471 0.716 2.164", "H 2.667 1.242 0.590", "H 3.229 1.041 -1.732", "H 2.812 -0.926 -0.426", "H -0.273 2.005 -1.301", "H -0.121 -0.063 -2.468", "H -0.149 -2.099 -0.352", "H -2.233 -1.733 0.468", "H -0.189 -1.316 1.785", "H -3.322 0.557 1.722"]}, "run_times": ["search by a learned potential (OrbMol-v2) plus a model of solvation, 3 runs (11 to 14 atoms): 46 to 1,063 s each on 16 vCPUs (AMD EPYC).", "convergence of saddles, with the descents to their ends, by B3LYP-D4 in C-PCM water, in PySCF, 5 runs (14 atoms): 307 to 967 s each on 4 vCPUs (AMD EPYC).", "relaxation of the lowest candidates by B3LYP-D4 in C-PCM water, in PySCF, 10 runs (3 to 14 atoms): 15 to 244 s each on 4 vCPUs (AMD EPYC).", "vibrations by B3LYP-D4 in C-PCM water, in PySCF, 8 runs (14 atoms): 112 to 151 s each on 16 vCPUs (AMD EPYC, Intel Xeon).", "def2-TZVPD single points in PySCF, in four functionals in SMD water, and in ωB97M-V also in C-PCM and a vacuum, 14 runs (3 to 14 atoms): 17 to 211 s each on 4 vCPUs (AMD EPYC, Intel Xeon).", "vibrations by B3LYP-D4 in C-PCM water, in PySCF, 5 runs (3 to 12 atoms): 7 to 183 s each on 4 vCPUs (AMD EPYC).", "search by a learned potential (OrbMol-v2) plus a model of solvation, 3 runs (3 to 4 atoms): 10 to 60 s each on 4 vCPUs (AMD EPYC)."]}